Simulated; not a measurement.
{"formula": "CdSe", "space_group": "Fm-3m", "property": "electron–phonon coupling and superconductivity", "method": {"name": "An attempt at harmonic phonons and their coupling to the electrons by linear response in r²SCAN, without spin–orbit coupling", "program": "dft", "known_error": "In our tests, several metals that have been made had an imaginary phonon in PBEsol, and of the 48 that didn't, three had one in r²SCAN."}, "notes": ["The remaining notes are on the crystal's structure and ground state.", "A real form can lie above another if it is made at high pressure or temperature. DFT can also misrank two forms, as r²SCAN puts rutile above anatase, and hcp Co above bcc."], "caution": "The crystal's structure or ground state is in some doubt; see the notes after the results.", "structure": {"cell": {"a": 5.685}, "sites": [["Cd", "4a", 0, 0, 0], ["Se", "4b", 0.5, 0.5, 0.5]], "relaxed_in": "r²SCAN", "starting_structure": "a calculated one from the Materials Project"}, "values": {"electron_phonon_coupling_lambda": null, "superconducting_temperature_K": null}, "ground_state": {"method": "r²SCAN", "program": "dft", "energy_above_hull_meV_per_atom": 104, "magnetic_order": "none"}, "notes_on_the_results": {"notes": ["No value is given. In r²SCAN it has an imaginary harmonic phonon, of 4.4i meV at q = (0.5, 0.5, 0.5) in the reciprocal axes of the cell that is given. The crystal may distort, or be held by its atoms' own motion, or the functional may be wrong. A mode this small can also come from too few k-points. Over the two modes of that frequency, Se has 100% of the atoms' mean square displacement. Of the mean square motion between Se and its nearest neighbours (Cd), 33% is along the bonds and the rest across them. The run stops at the first phonon past about 2.5i meV, so any that it hadn't reached may be more strongly imaginary. There were 2 runs, in which the phonons' mesh, the k-points and the Fermi surface's mesh stood for supercells of the following widths. At 12, 36 and 96 Å, the run couldn't be completed. At 16, 32 and 113 Å, a calculated phonon was imaginary, at 4.4i meV.", "The remaining notes are on the crystal's structure and ground state.", "The crystal lies 104 meV per atom above another structure of this formula, a measured one (COD 9016056) in space group P6_3mc.", "The ground state's bands, in r²SCAN, touch or overlap only slightly, and that functional can close a real gap."]}, "run_times": {"this_property": ["r²SCAN single point (2 atoms, 6×6×6 k-mesh): 4 s on 4 vCPUs (AMD EPYC).", "r²SCAN relaxation, 2 runs (2 atoms, 2 steps): 7 s (17×17×17 k-mesh) and 8 s (2,000 k-points) on 4 vCPUs (AMD EPYC).", "r²SCAN DFPT electron–phonon coupling with its ground state, Boltzmann resistivity and Eliashberg equations, stopped by an error (2 atoms, 9×9×9 k-mesh, 3×3×3 q-mesh): 2.9 min on 16 vCPUs (AMD EPYC).", "r²SCAN DFPT electron–phonon coupling with its ground state, Boltzmann resistivity and Eliashberg equations, stopped early after an imaginary phonon (2 atoms, 8×8×8 k-mesh, 4×4×4 q-mesh): 74 s on 16 vCPUs (AMD EPYC).", "Together these used 68 vCPU-minutes."]}}